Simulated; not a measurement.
{"formula": "SnSeS", "space_group": "P3m1", "property": "Seebeck coefficient against doping and temperature", "of": {"carriers": "holes"}, "method": {"name": "Boltzmann equation at a constant relaxation time, on HSE06's bands with spin–orbit coupling, as our own script fitted them to its levels and r²SCAN's", "program": "The DFT code and BoltzTraP2 26.3.1", "known_error": "In our only tests with gaps over 1 eV in r²SCAN, on three oxides and TiCoSb, whose gaps reach 2.2 eV, it fell short of all 14 measured coefficients, typically by a third."}, "notes": ["BoltzTraP2 interpolated the bands from 494 k-points that symmetry leaves distinct, and misses further points near the edges by about 2 meV.", "Each mass is that of one parabolic band with as many holes and the same conductivity or Seebeck coefficient.", "The values without an axis are for grains of all orientations side by side.", "While one sign of carrier conducts, the coefficient depends on how the relaxation time changes with energy, and not on its length. The second set of values has scattering in proportion to the density of states, which in doped crystals missed measurements by more, nearly always falling short, and sometimes had the wrong sign.", "Doping only moves the Fermi level in the static crystal's bands, which is crude at 10²¹ per cm³. Phonon drag and polarons are left out, and whether the crystal can be so doped or so heated isn't calculated.", "The remaining notes are on the crystal's structure and ground state.", "The gap in r²SCAN+rVV10 is typically 20 to 30% too narrow, by our tests.", "With spin–orbit coupling a gap in r²SCAN+rVV10 is usually too narrow, so it needn't be nearer the real one than the gap without."], "caution": "Some of these results are doubtful; see the notes after them.", "values": {"net_doping_per_cm3": [1e+18, 1e+19, 1e+20, 1e+21], "seebeck_coefficient_microvolt_per_K": {"300 K": [533, 340, 180, 73], "600 K": [679, 482, 292, 134], "900 K": [752, 558, 363, 188]}, "seebeck_coefficient_with_scattering_by_density_of_states_microvolt_per_K": {"300 K": [424, 230, 66, 32], "600 K": [559, 362, 176, 65], "900 K": [638, 445, 253, 104]}, "seebeck_coefficient_by_axis_microvolt_per_K": {"a": {"300 K": [531, 338, 177, 67], "600 K": [671, 473, 283, 125], "900 K": [741, 546, 351, 177]}, "c": {"300 K": [605, 416, 277, 135], "600 K": [789, 591, 396, 203], "900 K": [844, 651, 452, 256]}}, "conductivity_over_relaxation_time_1e18_per_ohm_m_s": {"300 K": [0.037, 0.36, 3.0, 20], "600 K": [0.024, 0.24, 2.3, 18], "900 K": [0.019, 0.19, 1.9, 17]}, "conductivity_over_relaxation_time_by_axis_1e18_per_ohm_m_s": {"a": {"300 K": [0.054, 0.53, 4.4, 27], "600 K": [0.033, 0.33, 3.1, 24], "900 K": [0.026, 0.26, 2.5, 21]}, "c": {"300 K": [0.0033, 0.032, 0.32, 5.4], "600 K": [0.0049, 0.049, 0.51, 6.4], "900 K": [0.0064, 0.064, 0.65, 7.3]}}, "undoped_seebeck_coefficient_microvolt_per_K": {"900 K": -513}, "undoped_seebeck_coefficient_with_scattering_by_density_of_states_microvolt_per_K": {"900 K": -653}, "undoped_seebeck_coefficient_by_axis_microvolt_per_K": {"a": {"900 K": -504}, "c": {"900 K": -567}}, "undoped_conductivity_over_relaxation_time_1e18_per_ohm_m_s": {"900 K": 0.0018}, "undoped_conductivity_over_relaxation_time_by_axis_1e18_per_ohm_m_s": {"a": {"900 K": 0.0024}, "c": {"900 K": 0.00074}}, "undoped_carriers_of_each_sign_per_cm3": {"900 K": 2.3e+16}, "fermi_level_below_the_valence_band_top_eV": {"300 K": [-0.09, -0.03, 0.04, 0.16], "600 K": [-0.27, -0.15, -0.02, 0.14], "900 K": [-0.47, -0.29, -0.11, 0.1]}, "conductivity_mass_in_electron_masses": {"300 K": [0.76, 0.78, 0.92, 1.4], "600 K": [1.2, 1.2, 1.2, 1.6], "900 K": [1.5, 1.5, 1.5, 1.7]}, "seebeck_mass_in_electron_masses": {"300 K": [1.4, 1.4, 1.7, 2.5], "600 K": [2.1, 2.1, 2.2, 2.6], "900 K": [2.5, 2.5, 2.6, 2.9]}, "highest_power_factor_over_relaxation_time_1e10_W_per_m_K2_s": {"300 K": 12, "600 K": 32, "900 K": 59}, "doping_at_that_power_factor_per_cm3": {"300 K": 4e+20, "600 K": 1e+21, "900 K": 1e+21}, "seebeck_coefficient_at_that_power_factor_microvolt_per_K": {"300 K": 112, "600 K": 137, "900 K": 188}, "gap_of_these_bands_eV": 1.48}, "structure": {"cell": {"a": 3.744, "c": 6.097}, "sites": [["Sn", "1a", 0, 0, 0], ["Se", "1b", "1/3", "2/3", 0.2611], ["S", "1c", "2/3", "1/3", 0.7624]], "relaxed_in": "r²SCAN+rVV10", "starting_structure": "a calculated one from the Materials Project"}, "ground_state": {"method": "r²SCAN+rVV10", "program": "dft", "energy_above_hull_meV_per_atom": 14, "magnetic_order": "none"}, "notes_on_the_results": {"notes": ["The bands are r²SCAN's, corrected by a fit to HSE06's own levels at 70 k-points. Near the edges the fit misses a point that is left out of it by about 7 meV, on average.", "The bands have a gap of 1.48 eV, against a gap of 1.10 eV in r²SCAN with spin–orbit coupling.", "Within 0.3 eV of their top, the valence bands have maxima at A (one valley). Valleys with a barrier of under 15 meV between them count as one.", "The undoped values hang on the gap, and the coefficient above all on the assumption that electrons and holes have the same relaxation time. At 900 K they hold only for a perfect crystal, since a real one's defects can outnumber so few carriers. At 300 and 600 K the gap is too wide for the sums to give them.", "The highest power factor is sought among the dopings of 10¹⁷ to 10²¹ per cm³ that give the coefficient the carriers' own sign, and leave the Fermi level within 0.5 eV of the gap. At 900 K it is still rising at one of those limits.", "The remaining notes are on the crystal's structure and ground state.", "Another structure of this formula, one from OQMD in space group Pmn2_1, lies 9 meV per atom below the crystal."]}, "run_times": {"this_property": ["r²SCAN single point, 2 runs (3 atoms): 6 s (144 k-points) and 11 s (600 k-points) on 4 vCPUs (AMD EPYC).", "r²SCAN single point with band energies, 3 runs (3 atoms, 144 k-points): from 6 s (bands at 35 k-points) to 8 s (bands at 127 k-points) on 4 vCPUs (AMD EPYC), summing to 20 s.", "r²SCAN+SOC single point with band energies, 4 runs (3 atoms, 144 k-points): from 8 s (bands at 72 k-points) to 11 s (bands at 36 k-points) on 4 vCPUs (AMD EPYC), summing to 39 s.", "r²SCAN+SOC single point with band energies, 2 runs (3 atoms, 144 k-points): 10 s (bands at 200 k-points) and 12 s (bands at 219 k-points) on 16 vCPUs (AMD EPYC).", "Gaussian-process model of a hybrid's correction to the bands, 3 runs: 2 s each on 4 vCPUs, summing to 6 s.", "HSE06+SOC single point with band energies, 2 runs (3 atoms, 144 k-points, light settings): 47 s (bands at 20 k-points) and 55 s (bands at 26 k-points) on 16 vCPUs (AMD EPYC).", "BoltzTraP2, band interpolation and Boltzmann transport (3 atoms, 10 bands, 494 irreducible k-points): 12 s on 4 vCPUs (Intel Xeon).", "BoltzTraP2, band interpolation and search for valleys (3 atoms, 10 bands, 494 irreducible k-points): 6 s on 4 vCPUs (Intel Xeon).", "Together these used 40 vCPU-minutes."]}}